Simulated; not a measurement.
{"formula": "C7H12O10SZn", "space_group": "Cc", "property": "electric field gradients and quadrupole couplings", "method": {"name": "r²SCAN+rVV10", "program": "dft", "known_error": "In our tests on 74 crystals, 83 quadrupole couplings of various elements lay typically 10% from the measured ones, and within 25% four times in five, though small ones can be far off."}, "notes": ["The gradients are for atoms at rest. Vzz is the tensor's principal value of largest size. A coupling is the size of eQVzz/h, for the isotope's tabulated quadrupole moment Q (Stone, IAEA, INDC(NDS)-0833, 2021). A site's number counts its element's sites in the structure's order.", "Our tests had no ²H. Where water or a CH₃, NH₃ or NH₄ group turns, a measured coupling is an average, and can be far smaller.", "The remaining notes are on the crystal's structure and ground state.", "The gap in r²SCAN+rVV10 is typically 20 to 30% too narrow, by our tests."], "caution": "Some of these results are doubtful; see the notes after them.", "structure": {"cell": {"a": 10.362, "b": 16.147, "c": 6.982, "beta": 94.62}, "sites": [["Zn", "4a", -0.0032, 0.1059, -0.0024], ["H", "4a", 0.0701, 0.392, 0.0202], ["H", "4a", 0.1013, 0.2476, 0.1181], ["H", "4a", 0.1018, 0.2501, 0.8906], ["H", "4a", 0.1604, 0.4686, 0.5793], ["H", "4a", 0.2544, 0.1365, 0.3063], ["H", "4a", 0.2805, 0.3306, 0.3217], ["H", "4a", 0.2949, 0.1383, 0.8708], ["H", "4a", 0.2904, 0.3446, 0.7], ["H", "4a", 0.3916, 0.4561, 0.8938], ["H", "4a", 0.3964, 0.3103, 0.2004], ["H", "4a", 0.4164, 0.3214, 0.8214], ["H", "4a", 0.4571, 0.4608, 0.1028], ["C", "4a", 0.0113, 0.4462, 0.9866], ["C", "4a", 0.0609, 0.4756, 0.5201], ["C", "4a", 0.1706, 0.0022, 0.2787], ["C", "4a", 0.3049, 0.0059, 0.8651], ["C", "4a", 0.3562, 0.0848, 0.9015], ["C", "4a", 0.3839, 0.0644, 0.4063], ["C", "4a", 0.4829, 0.0938, 0.976], ["O", "4a", 0.0975, 0.0607, 0.7649], ["O", "4a", 0.102, 0.2137, 0.0023], ["O", "4a", 0.1293, 0.2927, 0.3434], ["O", "4a", 0.133, 0.309, 0.6883], ["O", "4a", 0.1346, 0.0737, 0.2183], ["O", "4a", 0.3421, 0.1416, 0.3735], ["O", "4a", 0.3642, 0.3516, 0.2872], ["O", "4a", 0.3805, 0.3626, 0.7281], ["O", "4a", 0.4034, 0.4924, 0.006], ["O", "4a", 0.4448, 0.2523, 0.0081], ["S", "4a", 0.051, 0.3075, 0.5068]], "relaxed_in": "r²SCAN+rVV10", "starting_structure": "a measured one from the Crystallography Open Database"}, "values": {"sites": {"Zn": {"Vzz_1e21_V_per_m2": 3.38, "asymmetry": 0.24, "Vzz_axis": "towards a neighbouring O", "isotope": "67Zn", "quadrupole_coupling_size_MHz": 9.96, "highest_NQR_line_MHz": 2.96}, "H1": {"Vzz_1e21_V_per_m2": 2.94, "asymmetry": 0.08, "isotope": "2H", "quadrupole_coupling_size_MHz": 0.203, "highest_NQR_line_MHz": 0.156}, "H2": {"Vzz_1e21_V_per_m2": 3.56, "asymmetry": 0.14, "isotope": "2H", "quadrupole_coupling_size_MHz": 0.246, "highest_NQR_line_MHz": 0.193}, "H3": {"Vzz_1e21_V_per_m2": 3.53, "asymmetry": 0.14, "isotope": "2H", "quadrupole_coupling_size_MHz": 0.244, "highest_NQR_line_MHz": 0.192}, "H4": {"Vzz_1e21_V_per_m2": 2.81, "asymmetry": 0.07, "isotope": "2H", "quadrupole_coupling_size_MHz": 0.195, "highest_NQR_line_MHz": 0.149}, "H5": {"Vzz_1e21_V_per_m2": 2.97, "asymmetry": 0.16, "isotope": "2H", "quadrupole_coupling_size_MHz": 0.205, "highest_NQR_line_MHz": 0.162}, "H6": {"Vzz_1e21_V_per_m2": 3.4, "asymmetry": 0.15, "isotope": "2H", "quadrupole_coupling_size_MHz": 0.235, "highest_NQR_line_MHz": 0.185}, "H7": {"Vzz_1e21_V_per_m2": 2.81, "asymmetry": 0.05, "isotope": "2H", "quadrupole_coupling_size_MHz": 0.194, "highest_NQR_line_MHz": 0.148}, "H8": {"Vzz_1e21_V_per_m2": 3.33, "asymmetry": 0.13, "isotope": "2H", "quadrupole_coupling_size_MHz": 0.23, "highest_NQR_line_MHz": 0.18}, "H9": {"Vzz_1e21_V_per_m2": 3.61, "asymmetry": 0.11, "isotope": "2H", "quadrupole_coupling_size_MHz": 0.249, "highest_NQR_line_MHz": 0.194}, "H10": {"Vzz_1e21_V_per_m2": 3.49, "asymmetry": 0.12, "isotope": "2H", "quadrupole_coupling_size_MHz": 0.241, "highest_NQR_line_MHz": 0.188}, "H11": {"Vzz_1e21_V_per_m2": 3.34, "asymmetry": 0.11, "isotope": "2H", "quadrupole_coupling_size_MHz": 0.231, "highest_NQR_line_MHz": 0.179}, "H12": {"Vzz_1e21_V_per_m2": 3.33, "asymmetry": 0.15, "isotope": "2H", "quadrupole_coupling_size_MHz": 0.23, "highest_NQR_line_MHz": 0.181}, "C1": {"Vzz_1e21_V_per_m2": 2.08, "asymmetry": 0.3}, "C2": {"Vzz_1e21_V_per_m2": 3.33, "asymmetry": 0.19}, "C3": {"Vzz_1e21_V_per_m2": 3.72, "asymmetry": 0.45}, "C4": {"Vzz_1e21_V_per_m2": 1.02, "asymmetry": 0.87}, "C5": {"Vzz_1e21_V_per_m2": 3.56, "asymmetry": 0.21}, "C6": {"Vzz_1e21_V_per_m2": -3.56, "asymmetry": 0.46}, "C7": {"Vzz_1e21_V_per_m2": -1.73, "asymmetry": 0.59}, "O1": {"Vzz_1e21_V_per_m2": -13.6, "asymmetry": 0.59, "isotope": "17O", "quadrupole_coupling_size_MHz": 8.39, "highest_NQR_line_MHz": 2.38}, "O2": {"Vzz_1e21_V_per_m2": -14.1, "asymmetry": 0.67, "isotope": "17O", "quadrupole_coupling_size_MHz": 8.73, "highest_NQR_line_MHz": 2.44}, "O3": {"Vzz_1e21_V_per_m2": 12.8, "asymmetry": 0.14, "isotope": "17O", "quadrupole_coupling_size_MHz": 7.89, "highest_NQR_line_MHz": 2.36}, "O4": {"Vzz_1e21_V_per_m2": 12.5, "asymmetry": 0.2, "isotope": "17O", "quadrupole_coupling_size_MHz": 7.76, "highest_NQR_line_MHz": 2.31}, "O5": {"Vzz_1e21_V_per_m2": -11.3, "asymmetry": 0.84, "isotope": "17O", "quadrupole_coupling_size_MHz": 7.02, "highest_NQR_line_MHz": 1.91}, "O6": {"Vzz_1e21_V_per_m2": 13.7, "asymmetry": 0.53, "isotope": "17O", "quadrupole_coupling_size_MHz": 8.46, "highest_NQR_line_MHz": 2.42}, "O7": {"Vzz_1e21_V_per_m2": -13.5, "asymmetry": 0.66, "isotope": "17O", "quadrupole_coupling_size_MHz": 8.35, "highest_NQR_line_MHz": 2.34}, "O8": {"Vzz_1e21_V_per_m2": -12.1, "asymmetry": 0.78, "isotope": "17O", "quadrupole_coupling_size_MHz": 7.47, "highest_NQR_line_MHz": 2.05}, "O9": {"Vzz_1e21_V_per_m2": -13.2, "asymmetry": 0.75, "isotope": "17O", "quadrupole_coupling_size_MHz": 8.15, "highest_NQR_line_MHz": 2.25}, "O10": {"Vzz_1e21_V_per_m2": 12.6, "asymmetry": 0.07, "isotope": "17O", "quadrupole_coupling_size_MHz": 7.79, "highest_NQR_line_MHz": 2.34}, "S": {"Vzz_1e21_V_per_m2": -3.01, "asymmetry": 0.13, "isotope": "33S", "quadrupole_coupling_size_MHz": 5.05, "highest_NQR_line_MHz": 2.53}}}, "ground_state": {"method": "r²SCAN+rVV10", "program": "dft", "energy_above_hull_meV_per_atom": 108, "magnetic_order": "none"}, "notes_on_the_results": {"notes": ["Where the asymmetry is near 1, Vzz's sign and axis say little."]}, "run_times": {"this_property": ["r²SCAN+rVV10 single point with electric field gradients (62 atoms, 72 k-points): 33 s on 16 vCPUs (AMD EPYC)."]}}